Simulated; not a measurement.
{"formula": "Mg2(BO3)F", "space_group": "R-3c", "property": "orbital make-up of the electronic states", "method": {"name": "r²SCAN, with Löwdin's projections of the states", "program": "our DFT code", "known_error": "In our tests on 61 crystals, our DFT code and VASP agreed within 0.05 eV on a centre and 1 point on a share nine times in ten, but another choice of orbitals often changes a share by 10 to 60% of itself, and typically moves a centre by 0.1 eV, or by 0.3 for an early metal's d and 0.7 for a metal's p."}, "notes": ["Our DFT code projects the states on free atoms' orbitals, made orthogonal by Löwdin's method, and our own script averages over energy, so counts and shares are approximate.", "A shell's centre is the mean energy of the middle 80% of its filled states, over all its element's atoms, and its marks are the means around their 10% and 90% points. Its count includes its share of the bonds, so a formally empty shell has one too.", "What a shell has below the lowest energy that is counted, as in the 2s bands of N, O and F, is left out, so its count can be short.", "Energies are from the valence-band top, and states are counted down to −12 eV. A shell may have gaps between its marks, so its centre is a mean and needn't be a level. Weight in a distant band can pull a mark far out, and the centre too.", "The shares of the highest filled and the lowest empty state are means over any states that are degenerate with them. Those within 0.3 eV can differ, since a flatter band nearby can outweigh that state.", "The remaining notes are on the crystal's structure and ground state.", "The gap in r²SCAN is typically 20 to 30% too narrow, by our tests."], "caution": "Some of these results are doubtful; see the notes after them.", "structure": {"cell": {"a": 4.969, "c": 31.071}, "sites": [["Mg", "12c", 0, 0, 0.0601], ["B", "6a", 0, 0, 0.25], ["O", "18e", 0.277, 0, 0.25], ["F", "6b", 0, 0, 0]], "relaxed_in": "r²SCAN", "starting_structure": "a calculated one from the Open Quantum Materials Database"}, "values": {"filled_shells": {"B 2p": {"electrons_per_atom": 1.0, "centre_eV": -3.64, "lower_mark_eV": -4.6, "upper_mark_eV": -2.7}, "O 2p": {"electrons_per_atom": 5.2, "centre_eV": -2.13, "lower_mark_eV": -5.0, "upper_mark_eV": -0.3}, "F 2p": {"electrons_per_atom": 5.9, "centre_eV": -3.0, "lower_mark_eV": -4.1, "upper_mark_eV": -2.5}}, "shares_within_0.3_eV_of_the_valence_band_top_percent": {"O 2p": 97, "B 2p": 1, "the rest": 2}, "shares_within_0.3_eV_of_the_conduction_band_bottom_percent": {"O 2p": 1, "the rest": 98}, "shares_of_the_highest_filled_state_percent": {"O 2p": 98, "B 2p": 1, "the rest": 1}, "shares_of_the_lowest_empty_state_percent": {"the rest": 100}}, "ground_state": {"method": "r²SCAN", "program": "our DFT code", "energy_above_hull_meV_per_atom": 103, "magnetic_order": "none"}, "notes_on_the_results": {"notes": ["The rest of the states lies in shells that aren't named, such as most elements' outer s, or in no orbital, as between the atoms. At the conduction-band bottom it is so large that the named shells are a poor description. Most metals' empty p shells aren't projected on, so their neighbours' counts and shares take in part of that weight.", "The remaining notes are on the crystal's structure and ground state.", "Another structure of this formula, a measured one (COD 1511118) in space group Pnma, lies 99 meV per atom below the crystal."]}, "run_times": {"this_property": ["Our DFT code, r²SCAN single point with density of states (14 atoms, 6×6×6 k-mesh, 13×13×13 k-mesh for the density of states): 18 s on 16 vCPUs (AMD EPYC)."]}}